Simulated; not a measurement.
{"formula": "LaZnAsO", "space_group": "P4/nmm", "property": "point defect", "of": {"defect": "O vacancy"}, "method": {"name": "r²SCAN supercell at one k-point, searched from several starting structures in PBEsol, corrected for its size, and set against HSE06's band edges", "program": "VASP 6.6.1, with our DFT code for the band edges and the permittivity, and pydefect 0.10.1 for the correction", "known_error": "Seven anion vacancies' levels were 0.6 eV from measured ones on average; formation energies were 0.5 eV off for Schottky and Frenkel pairs, nearly all in halides, and a like calculation of neutral oxygen vacancies was 0.8 eV off."}, "notes": ["Charges from +2 to 0 were calculated, in a supercell of 64 atoms whose images lie 11.6 Å apart. There, at one mean-value k-point, away from Γ, VASP relaxed five defect structures with PBEsol, and then, with r²SCAN, the best at each charge that the defect held. A relaxation stops, often at its first step in the second functional, once it is predicted to gain under 4 meV more in the first or 8 meV in the second, and that gain is counted. One that runs out of steps may have up to 50 meV left. The size correction (after Kumagai and Oba) uses a static permittivity of 20 to 26 by axis."], "caution": "Some of these results are doubtful; see the notes after them.", "values": {"host_band_gap_eV": 1.31, "stable_charges": [2, 1, 0], "further_charges_may_be_stable": true, "transition_levels": [{"charges": "+2/+1", "above_valence_band_eV": 0.53, "below_conduction_band_eV": 0.78}, {"charges": "+1/0", "above_valence_band_eV": null, "below_conduction_band_eV": null}], "formation_energy_with_fermi_level_at_valence_band_top_eV": {"+2": -0.07, "+1": 0.46, "0": null}, "formation_energy_with_fermi_level_in_mid_gap_eV": 1.11, "growth_for_these_energies": {"favours_the_defect": "most", "chemical_potentials_from_elements_at_0_K_eV": {"O": -4.63}, "in_equilibrium_with": ["solid LaZn₃As₃ (structure by analogy)", "solid LaAs from the Materials Project", "solid LaZn₁₃ from the Materials Project"]}, "opposite_growth": {"chemical_potentials_from_elements_at_0_K_eV": {"O": -2.83}, "in_equilibrium_with": ["solid La₂O₃ from the Materials Project", "solid ZnAs₂ from the Materials Project", "solid ZnO from the Materials Project"], "adds_to_formation_energy_eV": 1.8}, "unpaired_electrons": {"+2": 0, "+1": 1}, "capture_of_a_carrier": {"charge_before": 2, "captures": "electron", "zero_phonon_line_eV": 0.78, "relaxation_energy_eV": 0.48, "mean_phonon_energy_meV": 29, "huang_rhys_factor": 16.7, "classical_barrier_to_nonradiative_capture_eV": 0.05, "emission_peak_if_radiative_eV": null, "emission_width_at_300_K_eV": null}}, "structure": {"origin_choice": 2, "cell": {"a": 4.09, "c": 9.109}, "sites": [["La", "2c", 0.25, 0.25, 0.3662], ["Zn", "2a", 0.75, 0.25, 0], ["As", "2c", 0.25, 0.25, 0.8314], ["O", "2b", 0.75, 0.25, 0.5]], "relaxed_in": "r²SCAN", "starting_structure": "a calculated one from the Materials Project"}, "ground_state": {"method": "r²SCAN", "program": "our DFT code", "energy_above_hull_meV_per_atom": 0, "magnetic_order": "none"}, "notes_on_the_results": {"notes": ["Aligned by the mean electrostatic potential, HSE06's valence-band top lies 0.22 eV below r²SCAN's, and its conduction-band bottom 0.21 eV above r²SCAN's, whose gap is 0.88 eV with the supercell's settings. Unless it is said below, a deep level stays put while those edges move, so its depth changes by that edge's shift.", "The level (+1/0) isn't given: a further electron may well be held like the one before it, but this method can't show how deeply. It isn't known whether the defect can turn negative.", "At a charge of +2, its 4 nearest La (at first 2.38 Å away) move about 0.25 Å outwards, and its 4 nearest O (at first 2.89 Å away) move about 0.15 Å inwards. At a charge of +1, with one unpaired electron and 83% of the atoms' spin on four La, its 4 nearest La (at first 2.38 Å away) move about 0.15 Å outwards, and its 4 nearest O (at first 2.89 Å away) move about 0.1 Å inwards.", "At a charge of +2 the defect can capture an electron from the conduction-band bottom, which frees 0.78 eV. The atoms then move, by 3.0 amu^½ Å in mass-weighted distance, and give 0.48 eV to phonons, so the emission peaks at 0.30 eV. Of that relaxation, 0.15 eV is the correction for the cell's size, mostly for the ions' polarisation beyond it. The motion and its forces are only those within the cell. By the forces that set off that motion, the phonons' mean energy is 29 meV, and so the Huang–Rhys factor is 17. That makes the band 0.27 eV wide at half its height in the cold, and 0.39 eV at 300 K. The two states' parabolas cross 0.05 eV up, which is the classical barrier to capture without light. Any error in HSE06's gap passes into these energies. Stiff modes rule the phonons' mean energy, so the Huang–Rhys factor is a lower bound. By these energies so much of what the capture frees goes to phonons that it would hardly give light, so its peak and width are only for information. In our tests in GaN, this method's emission peaks were 0.15 to 0.9 eV too low.", "These further numbers aren't settled. By r²SCAN's own states, at +2, +1 and 0, (+1/0) lies 0.52 eV inside the conduction band. A carrier in a wide orbital is counted from its band edge there, and moves with it from r²SCAN to HSE06. The energy of so spread an electron depends on the cell. At its one k-point, the perfect crystal's lowest empty level lies 0.50 eV above the conduction-band bottom.", "These numbers aren't settled, and are only for information. With the Fermi level at the valence-band top, the formation energy came out at 1.76 eV or less at a charge of 0. A bound isn't a run's energy, but that of the next charge with a weakly bound carrier added.", "O₂ is taken as no richer than at 1000 K and 1 bar, and all else is at 0 K. With the Fermi level less than 0.03 eV above the valence-band top its energy is below zero, so it would form until it had pushed the Fermi level back.", "The remaining notes are on the crystal's structure and ground state.", "At its size, the gap in r²SCAN is typically 20 to 40% too narrow, by our tests, and can be under half the real one."]}, "run_times": {"this_property": ["Our DFT code, r²SCAN single point (8 atoms, 64 k-points): 7 s on 4 vCPUs (AMD EPYC).", "Our DFT code, HSE06 single point with band energies (8 atoms, 147 k-points, bands at 3 k-points): 74 s on 16 vCPUs (AMD EPYC).", "Our DFT code, r²SCAN single point with band energies (8 atoms, 128 k-points, bands at 4 k-points): 8 s on 4 vCPUs (AMD EPYC).", "Our DFT code, r²SCAN DFPT Γ-point phonons, permittivity and Born charges with their ground state (8 atoms, 144 k-points, 1,152-point k-mesh for the density and further k-points of its own for the field's response): 57 s on 16 vCPUs (AMD EPYC).", "pydefect, finite-size charge corrections, 7 runs: 2 to 3 s each on 4 vCPUs (AMD EPYC), summing to 17 s.", "Its runs, timed or not, include those on the perfect crystal, and any on an element, but not those behind its hull of competing phases."]}}